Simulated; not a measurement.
{"formula": "La2HfO5", "space_group": "C2/c", "property": "band gap", "method": {"name": "HSE06, without phonons or spin–orbit coupling, but for the values that name the coupling", "program": "dft"}, "notes": ["HSE06's band edges were sought on its k-mesh, at points where the ground state's bands lie at or near their edges, and where its own levels pointed to a narrower gap. So a place that symmetry doesn't fix is usually taken from those bands, and is only rough.", "The change that spin–orbit coupling makes to the gap is from HSE06 made self-consistent with it.", "Coordinates of k are in the reciprocal axes of the conventional cell."], "caution": "The crystal's structure or ground state is in some doubt; see the notes after the results.", "structure": {"cell": {"a": 11.718, "b": 5.624, "c": 7.889, "beta": 110.5}, "sites": [["La", "8f", 0.1712, 0.4739, 0.3325], ["Hf", "4a", 0, 0, 0], ["O", "4e", 0, 0.1319, 0.25], ["O", "8f", 0.1367, 0.2475, 0.0347], ["O", "8f", 0.1473, 0.2409, 0.6031]], "relaxed_in": "r²SCAN", "starting_structure": "a calculated one from the Alexandria database"}, "values": {"band_gap_eV": 4.86, "gap_type": "indirect", "valence_top_at": "near k = (0.26, 0, 0.33)", "conduction_bottom_at": "Γ", "least_direct_gap_eV": 4.9, "least_direct_gap_at": "Γ", "band_gap_with_spin_orbit_eV": 4.85, "least_direct_gap_with_spin_orbit_eV": 4.88}, "ground_state": {"method": "r²SCAN", "program": "dft", "energy_above_hull_meV_per_atom": 49, "band_gap_eV": 3.8, "band_gap_with_spin_orbit_eV": 3.8, "magnetic_order": "none"}, "notes_on_the_results": {"notes": ["The remaining notes are on the crystal's structure and ground state.", "Another structure of this formula, one from the Materials Project in space group Pnma, lies 22 meV per atom below the crystal."], "on_the_method": {"known_error": "In our tests on crystals other than halides to which it gave 4 to 6 eV, HSE06 missed 14 measured band gaps by 0.4 eV on average, nearly always too narrow, and 28 edges of absorption by as much, either way."}}, "run_times": {"this_property": ["HSE06 single point with band energies, 2 runs (16 atoms): 15 s (15 k-points, bands at 1 k-point) and 30 s (30 k-points, bands at 6 k-points) on 16 vCPUs (AMD EPYC).", "HSE06+SOC single point with band energies (16 atoms, 15 k-points, bands at 1 k-point): 1.9 min on 16 vCPUs (AMD EPYC).", "Together these used 42 vCPU-minutes."]}}